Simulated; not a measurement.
{"formula": "Mg3TeSe2", "space_group": "Cc", "property": "point defect", "of": {"defect": "Sm on Mg's site", "site": ["Mg", "4a", 0.0262, 0.239, 0.5018]}, "method": {"name": "HSE06 supercell at one k-point, with the atoms held where r²SCAN+rVV10 left them after a search in PBEsol, and corrected for its size, with the 4f electrons of Sm held in the core, as many as Sm³⁺ has", "program": "VASP 6.6.1, with our DFT code for the band gap and the permittivities, and pydefect 0.10.1 for the correction", "known_error": "This sort of defect wasn't checked systematically, but donors' levels deeper than 0.1 eV were 0.3 eV from measured ones on average, and anion vacancies' 0.5 eV; any level at which the 4f shell of Sm gains or loses an electron is missing, and so is any charge that needs one."}, "notes": ["Charges from +1 to −3 were calculated, in a supercell of 48 atoms whose images lie 11.4 Å apart. There, at one mean-value k-point, away from Γ, VASP relaxed 18 defect structures with PBEsol, and then, with r²SCAN+rVV10, the best at each charge that the defect held. A relaxation stops, often at its first step in the second functional, once it is predicted to gain under 4 meV more in the first or 8 meV in the second, and that gain is counted. One that runs out of steps may have up to 50 meV left. The size correction (after Kumagai and Oba) uses a static permittivity of 6.9 to 7.0 by axis. Of three sites it is on the one that is lowest at a charge of +1, by 0.07 and 0.13 eV in PBEsol. Its other charges were started only there, and on another site its levels may differ.", "The 4f electrons of Sm are held in the core, so any band edge, level or trapping that they would bring is left out.", "Only the nearest neighbours are listed, so longer bonds may be left out.", "The remaining notes are on the crystal's structure and ground state.", "The gap in r²SCAN+rVV10 is typically 20 to 30% too narrow, by our tests.", "With spin–orbit coupling a gap in r²SCAN+rVV10 is usually too narrow, so it needn't be nearer the real one than the gap without."], "caution": "Some of these results are doubtful; see the notes after them.", "values": {"host_band_gap_eV": 3.24, "stable_charges": [1, 0], "further_charges_may_be_stable": true, "transition_levels": [{"charges": "+1/0", "above_valence_band_eV": null, "below_conduction_band_eV": null}]}, "structure": {"cell": {"a": 7.461, "b": 12.939, "c": 7.452, "beta": 109.3}, "sites": [["Mg", "4a", 0, 0.0824, 0], ["Mg", "4a", 0.0262, 0.239, 0.5018], ["Mg", "4a", 0.031, 0.4057, 0.0222], ["Te", "4a", 0.3934, 0.086, 0.1308], ["Se", "4a", 0.3928, 0.2544, 0.6339], ["Se", "4a", 0.3947, 0.4175, 0.1332]], "relaxed_in": "r²SCAN+rVV10", "starting_structure": "a calculated one from the Alexandria database"}, "ground_state": {"method": "r²SCAN+rVV10", "program": "our DFT code", "energy_above_hull_meV_per_atom": 27, "magnetic_order": "none"}, "notes_on_the_results": {"notes": ["VASP then ran HSE06 on three of the defect's structures and on the perfect cell, with the atoms held. Those are the states that were stable in r²SCAN or might become so, and the hybrid hasn't tested any other charge. The valence-band top is the perfect cell's highest level, moved by r²SCAN's step from its k-point to the true top, and the gap of 3.2 eV is HSE06's by our DFT code. These values leave out spin–orbit coupling, which narrows the ground state's gap by 0.13 eV.", "As the Fermi level rises through the gap, the defect's charge goes from +1 to 0. (+1/0) isn't settled: at a charge of 0, the study in r²SCAN, with self-interaction taken out, traps its electron, and the hybrid binds it less than that study does, and by under 0.6 eV if at all, on a structure from that study. It isn't known whether the defect can turn negative.", "Counting from the valence-band top, the study from r²SCAN+rVV10's energies, in the same gap, has (+1/0) at 2.66 eV. That study's energy at a charge of 0 isn't plain r²SCAN's, whose self-interaction tends to spread a carrier. The trapped electron's energy is taken from its orbital, as calculated in the same structure without that carrier.", "At a charge of +1, it has 3 Se at 2.80 Å and 1 Te at 3.02 Å, where Mg had 3 Se at 2.59 Å and 1 Te at 2.77 Å.", "With self-interaction taken out, the study in r²SCAN traps an electron 0.59 eV from the conduction-band bottom, at a charge of 0. Methods can differ by half an eV or more on such a carrier, even on one structure.", "These further numbers aren't settled. A state at a charge of 0 isn't counted, since a carrier is bound less than in r²SCAN with its self-interaction taken out. If it is counted, then by HSE06's own states, at +1 and 0, (+1/0) lies 0.22 eV below the conduction-band bottom.", "No starting structure put a second electron into the first one's distortion, so a state with two may lie lower than any here, which would deepen its level or add one.", "HSE06 often makes so wide a gap too narrow, by a few tenths of an eV or, in the widest, by over 2 eV, so levels may lie further from one edge or both than is given, and one just inside the true gap may be missed."]}, "run_times": {"this_property": ["Our DFT code, r²SCAN single point, 2 runs (12 atoms): 14 s (3×3×3 k-mesh) and 37 s (5×5×5 k-mesh) on 4 vCPUs (AMD EPYC).", "Our DFT code, r²SCAN single point with band energies (12 atoms, 3×3×3 k-mesh, bands at 77 k-points): 17 s on 16 vCPUs (AMD EPYC).", "Our DFT code, r²SCAN single point with band energies, 2 runs (12 atoms): 19 s (3×3×3 k-mesh, bands at 10 k-points) and 27 s (4×4×4 k-mesh, bands at 4 k-points) on 4 vCPUs (AMD EPYC).", "Our DFT code, HSE06 single point with band energies (12 atoms, 3×3×3 k-mesh, bands at 2 k-points): 2.1 min on 16 vCPUs (AMD EPYC).", "Our DFT code, r²SCAN DFPT Γ-point phonons, permittivity and Born charges with their ground state (12 atoms, 3×3×3 k-mesh, further k-points of its own for the field's response): 74 s on 16 vCPUs (AMD EPYC).", "pydefect, finite-size charge corrections, 28 runs: 2 to 4 s each on 4 vCPUs (AMD EPYC), summing to 81 s.", "Its runs, timed or not, include those on the perfect crystal, and the semilocal search for the defect's structures."]}}